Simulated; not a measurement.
{"formula": "CsNiI3", "space_group": "P6_3/mmc", "property": "orbital make-up of the electronic states", "method": {"name": "r²SCAN+U+rVV10 (U = 2.4 eV on Ni), with Löwdin's projections of the states", "program": "our DFT code", "known_error": "In our tests on eleven compounds of Cr to Ni, VASP's U, which acts on other orbitals than our DFT code's, gave the d states 1 to 9 points more of the valence edge, in one made the lowest empty state another band's, and moved the d states' centre up by up to 0.4 eV and the anion's p down by up to 0.6 in the five where those were compared, while another choice of orbitals often changes a share by 10 to 60% of itself."}, "notes": ["Our DFT code projects the states on free atoms' orbitals, made orthogonal by Löwdin's method, and our own script averages over energy, so counts and shares are approximate.", "A shell's centre is the mean energy of the middle 80% of its filled states, over all its element's atoms, and its marks are the means around their 10% and 90% points. Its count includes its share of the bonds, so a formally empty shell has one too.", "Energies are from the valence-band top, and states are counted down to −12 eV, or −17 for Cs 5p and I 5p. A shell may have gaps between its marks, so its centre is a mean and needn't be a level. Weight in a distant band can pull a mark far out, and the centre too.", "The U lowers the filled states of the shell that it acts on and raises the empty ones, so these figures depend on its size.", "The shares of the highest filled and the lowest empty state are means over any states that are degenerate with them. Those within 0.3 eV can differ, since a flatter band nearby can outweigh that state.", "The rest of the states lies in shells that aren't named, such as most elements' outer s, or in no orbital, as between the atoms. Most metals' empty p shells aren't projected on, so their neighbours' counts and shares take in part of that weight.", "The empty d shell of Cs isn't projected on, so the other atoms' shares take in part of that weight.", "These states are calculated without spin–orbit coupling, which would split Cs 5p and I 5p.", "The remaining notes are on the crystal's structure and ground state.", "In our tests on five chlorides and bromides, the gap in r²SCAN with a U was up to 1.5 eV too narrow.", "With spin–orbit coupling a gap in r²SCAN+U+rVV10 is usually too narrow, so it needn't be nearer the real one than the gap without.", "r²SCAN+U+rVV10 can choose the wrong magnetic order, or give one to a crystal that really has none."], "caution": "The crystal's structure or ground state is in some doubt; see the notes after the results.", "structure": {"cell": {"a": 7.987, "c": 6.699}, "sites": [["Cs", "2c", "1/3", "2/3", 0.25], ["Ni", "2a", 0, 0, 0], ["I", "6h", 0.84, 0.68, 0.25]], "relaxed_in": "r²SCAN+U+rVV10 (U = 2.4 eV on Ni)", "starting_structure": "a measured one from the Crystallography Open Database"}, "values": {"filled_shells": {"Cs 5p": {"electrons_per_atom": 6.0, "centre_eV": -7.68, "lower_mark_eV": -7.7, "upper_mark_eV": -7.6}, "Ni 3d": {"electrons_per_atom": 8.5, "centre_eV": -3.77, "lower_mark_eV": -5.2, "upper_mark_eV": -1.9}, "I 5p": {"electrons_per_atom": 5.5, "centre_eV": -1.64, "lower_mark_eV": -3.7, "upper_mark_eV": -0.4}}, "shares_within_0.3_eV_of_the_valence_band_top_percent": {"I 5p": 94, "Ni 3d": 5, "the rest": 1}, "shares_within_0.3_eV_of_the_conduction_band_bottom_percent": {"Ni 3d": 74, "I 5p": 23, "the rest": 4}, "shares_of_the_highest_filled_state_percent": {"I 5p": 100}, "shares_of_the_lowest_empty_state_percent": {"Ni 3d": 77, "I 5p": 18, "the rest": 5}}, "ground_state": {"method": "r²SCAN+U+rVV10", "program": "our DFT code", "energy_above_hull_meV_per_atom": 0, "magnetic_order": "antiferromagnetic"}, "notes_on_the_results": {"notes": ["The highest energy at which Cs 5p holds most of the states is −7.57 eV, and the next band begins 2.30 eV above that.", "The remaining notes are on the crystal's structure and ground state.", "The ground state's band edges weren't searched for again with spin–orbit coupling, so its gap with that may be too wide."]}, "run_times": {"this_property": ["Our DFT code, r²SCAN+U+rVV10 single point with density of states (20 atoms, 48 k-points, 252-point k-mesh for the density of states, spin-polarised): 2.1 min on 16 vCPUs (AMD EPYC)."]}}